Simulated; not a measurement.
{"formula": "Au2ZnAl6", "space_group": "Immm", "property": "optical response and colour of a metal", "method": {"name": "r²SCAN", "program": "dft", "known_error": "In our tests on 21 metals, its reflectance near 633 nm missed the measured one by 4 percentage points in the median, but by 19 to 28 in copper, TiN and AuAl₂, and in an earlier test by 38 in VN."}, "notes": ["The spectrum is that of independent particles, without local fields or spin–orbit coupling. The free electrons' damping isn't calculated, but taken as 0.1 eV. The transitions between bands are smeared by 0.1 eV, and their lifetimes, which would smooth peaks and dips, are left out.", "A reflectance is a flat surface's at normal incidence, and the colour is that of its mirror reflection in daylight. They and ε are means over polarisations. The film is free-standing and has that mean ε, and the sunlight is AM1.5G. The sphere is far smaller than the wavelength, and a value for a range is a mean over photon energy. The dip is the lowest clear local minimum from 390 to 750 nm, and its place is only rough.", "r²SCAN puts the filled d bands of Au too high, so any transitions from them begin too low, in a true metal by some tenths of an eV.", "The lowest plasmon is taken as the first energy at which ε₁ rises through zero with an ε₂ under 2, or under 5 if that zero is sharp. The strongest peak of energy loss can lie far higher. Over 8 eV ε₁ often grazes zero, so the plasmon can be many eV wide, and another zero could have counted. Its energy hasn't been tested against measurement."], "values": {"unscreened_plasma_energy_of_free_electrons_eV": 6.4, "least_unscreened_plasma_energy_over_polarisations_eV": 6.07, "polarisation_of_plasmon_and_onset": "none, as they are those of the mean ε", "lowest_plasmon_eV": 15.95, "interband_onset_eV": null, "reflectance_percent": {"450 nm": 56, "550 nm": 39, "633 nm": 31, "650 nm": 30}, "permittivity_at_633_nm": {"ε1": 4.9, "ε2": 7.4}, "dip_in_reflectance": {"wavelength_nm": 660, "reflectance_percent": 30}, "interband_ε2": {"0.5 eV": 57, "0.75 eV": 17, "1 eV": 8.3, "1.25 eV": 5.5, "1.5 eV": 5.0, "2 eV": 7.2, "3 eV": 32, "5 eV": 5.5}, "colour_CIELAB": {"L*": 69, "a*": 0, "b*": -18, "C*": 18}, "sunlight_absorbed_by_an_opaque_piece_percent": 38, "daylight_through_a_10_nm_film_percent": 36, "width_of_hyperbolic_range_eV": 0.0, "absorption_of_a_small_sphere_in_water_um2_per_um3": {"400 to 700 nm": 9.4, "700 to 1350 nm": 11}, "mean_interband_ε2_from_800_to_2500_nm": 14}, "structure": {"cell": {"a": 4.219, "b": 5.98, "c": 12.677}, "sites": [["Au", "4i", 0, 0, 0.3341], ["Zn", "2a", 0, 0, 0], ["Al", "4h", 0, 0.2534, 0.5], ["Al", "8l", 0, 0.2473, 0.1658]], "relaxed_in": "r²SCAN", "starting_structure": "a guess, made by putting other elements into another crystal's structure, and relaxing or resizing it with learned potentials"}, "ground_state": {"method": "r²SCAN", "program": "dft", "energy_above_hull_meV_per_atom": 0, "magnetic_order": "none"}, "notes_on_the_results": {"notes": ["The free electrons' plasma energy is 6.40 eV (6.7 along a, 6.1 along b and 6.5 along c). The mean ε₁ first rises through zero at 1.75 eV, but with an ε₂ of 6.9 that is too damped to count as a plasmon. The lowest zero that is sharp, or has little loss, is the plasmon at 15.95 eV.", "Up to 8 eV, the mean ε₂ of the transitions between bands has a local peak of 33 at 2.9 eV. It is already over 1 at 0.3 eV, the lowest energy that is looked at, so no onset is given. A clear window, in which it stays under 1 just above the plasmon, is looked for only where the plasmon lies under 5 eV.", "At 633 nm, by axis, ε is 3.4 + 11i along a, 6.0 + 5.8i along b and 5.2 + 5.9i along c. Depending on the polarisation, it reflects 38% along a, 27% along b and 27% along c, a contrast of 11 points.", "Between 0.5 and 5 eV, a small sphere of it in water absorbs with its most prominent peak at 1.63 eV, where its cross-section for each volume is 28 μm² per μm³ and ε is −3.5 + 5.3i for the polarisation that absorbs most. By 5 eV that cross-section has risen further, to 71. The sphere's plasmon needs ε₁ near −3.5 and a small ε₂."]}, "run_times": {"this_property": ["r²SCAN single point with independent-particle optics (9 atoms, 432 k-points, 83 bands, k·p interpolation between the k-points): 86 s on 4 vCPUs (AMD EPYC)."]}}